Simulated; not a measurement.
{"material": "amorphous As₄₆Te₅₄", "nominal_atomic_percent": {"As": 46.0, "Te": 54.0}, "how_its_cells_were_made": "A learned potential (a NEP) cooled 6 melts of about 100 atoms (starting temperature 1200 K) at 0.7 K/ps, under 0.3 GPa, and another, PET-MAD, annealed them. VASP, in r²SCAN+rVV10 without spin, then relaxed each glass's atoms and volume at 0 K. The melts were cooled under a load, which was chosen to bring six trial glasses near their measured densities. So fast a quench leaves more disorder than a real glass has, and the composition may really crystallise or unmix.", "cell": "Number 3 of 6. One cell's values scatter about the glass's.", "atoms_in_the_cell": {"As": 46, "Te": 54}, "structure": {"method": "A learned potential's quench, last relaxed in r²SCAN+rVV10 by our DFT code.", "cubic_cell_side_angstrom": 14.698, "positions_angstrom": {"As": [[6.75, 4.39, 3.51], [4.3, 8.34, 4.85], [13.28, 11.6, 3.59], [11.26, 8.47, 3.83], [11.88, 5.73, 12.88], [9.92, 6.04, 11.29], [0.22, 2.52, 12.94], [7.39, 3.04, 5.5], [4.05, 2.79, 0.71], [8.19, 8.73, 9.33], [14.62, 4.29, 6.75], [13.0, 4.78, 2.51], [10.62, 4.74, 9.24], [13.19, 8.98, 1.14], [8.54, 10.97, 8.4], [0.87, 13.6, 12.21], [6.65, 0.04, 4.44], [7.67, 2.19, 13.64], [3.67, 5.94, 8.48], [9.43, 14.12, 6.78], [7.6, 6.63, 4.15], [6.08, 3.65, 10.93], [2.39, 10.84, 13.58], [6.14, 8.36, 3.13], [10.25, 1.76, 7.1], [9.28, 6.17, 7.67], [11.88, 11.97, 5.62], [1.47, 10.53, 11.32], [6.77, 10.92, 6.64], [11.49, 10.45, 2.32], [5.05, 8.84, 14.41], [10.57, 4.2, 14.41], [7.28, 4.68, 7.37], [0.73, 12.48, 14.38], [7.19, 8.35, 13.29], [2.25, 9.1, 7.23], [1.33, 8.17, 14.43], [2.11, 7.68, 9.29], [3.46, 9.14, 10.78], [9.68, 2.41, 4.77], [4.96, 7.01, 1.4], [9.14, 14.65, 4.36], [0.72, 5.16, 2.16], [7.73, 12.3, 13.87], [8.77, 13.23, 1.3], [13.91, 12.08, 7.11]], "Te": [[0.93, 14.42, 4.77], [3.51, 3.8, 13.15], [8.39, 11.02, 4.57], [6.91, 10.78, 10.45], [4.73, 2.48, 9.0], [11.29, 13.61, 0.32], [13.38, 3.23, 4.64], [4.04, 12.53, 12.46], [2.6, 7.95, 2.15], [9.24, 6.84, 2.06], [11.02, 9.53, 6.23], [8.97, 14.44, 10.54], [6.78, 14.22, 7.04], [10.5, 8.52, 10.58], [3.41, 7.34, 12.9], [13.26, 11.18, 13.6], [12.89, 0.18, 9.59], [4.35, 4.96, 4.5], [12.7, 14.07, 2.76], [1.46, 6.2, 5.99], [8.17, 3.1, 9.28], [10.05, 2.37, 12.56], [14.67, 5.87, 10.28], [12.73, 0.84, 6.88], [12.55, 12.08, 9.35], [13.46, 0.33, 12.92], [2.46, 0.25, 7.07], [3.43, 10.89, 4.93], [14.2, 8.91, 12.04], [12.42, 2.73, 0.89], [0.15, 5.78, 14.4], [11.24, 7.96, 14.28], [6.34, 12.4, 3.23], [2.56, 11.09, 2.31], [4.29, 0.21, 14.46], [3.0, 2.6, 4.42], [13.78, 7.8, 3.59], [5.72, 6.19, 10.35], [2.38, 3.91, 9.56], [8.25, 10.0, 0.37], [2.41, 1.14, 12.18], [10.84, 5.44, 5.72], [7.86, 1.01, 1.31], [6.69, 0.32, 12.03], [14.33, 9.49, 7.19], [2.84, 13.86, 2.85], [12.78, 6.05, 7.81], [5.92, 8.35, 6.96], [7.77, 6.05, 14.5], [13.47, 3.36, 10.9], [1.92, 13.07, 8.98], [3.75, 11.06, 8.41], [1.6, 2.58, 1.92], [9.91, 12.46, 12.35]]}}, "density": {"method": "The volume that VASP's r²SCAN+rVV10 gave after the learned potential's quench.", "known_error": "It was about 4% under the measured density in 32 chalcogenide glasses and films.", "g_per_cm3": 5.41}, "thermal_conductivity": {"method": "Calculated by the harmonic theory of Allen and Feldman, in r²SCAN+rVV10 without spin, by our plane-wave PAW DFT code. That relaxed the cell's atoms again at its volume, to 0.003 eV/Å, and found its force constants by perturbation theory, at 300 eV and Γ. They were interpolated to 4×4×4 wavevectors. The long-ranged forces of the Born charges are left out in this cell, where the filled and empty levels at that k-point, which may be a defect's, lie within 0.5 eV, and the levels there are smeared by 0.05 eV. A mode's diffusivity sums its couplings to the others by the heat flux, and we gave that sum's delta function a Gaussian's standard deviation of 0.31 meV, which is four spacings of the lower half of the modes. The modes have Bose–Einstein statistics, and the structure is frozen at every temperature. Anharmonicity, the long free paths of sound waves, any electrons' heat and a film's interfaces are left out.", "known_error": "It usually reads low, and it failed its check on changes. For about 35 chalcogenide glasses and films at room temperature, it gave a median of about 0.75 of the measured value, and 0.6 to 1.15 for eight in ten. Most bulk selenides read about 0.7, as did Ge₂Sb₂Te₅, the best-measured film, while one laboratory's films and two Te-rich glasses mostly read high. It followed the changes among bulk Ge–Ga–Se glasses, but among like tellurides it did worse than assuming none. Other temperatures are unchecked, and many such glasses soften or crystallise below 600 K.", "at_300_k_w_per_m_k": 0.14, "along_x_y_and_z_at_300_k_w_per_m_k": [0.136, 0.144, 0.139], "by_temperature_w_per_m_k": {"100 K": 0.131, "150 K": 0.136, "200 K": 0.138, "250 K": 0.139, "300 K": 0.14, "400 K": 0.14, "500 K": 0.14, "600 K": 0.14}}, "run_times": ["r²SCAN+rVV10 relaxation, perturbation theory and Allen–Feldman sums in our DFT code (100 atoms): 1,288 s on 16 vCPUs (AMD EPYC)."]}